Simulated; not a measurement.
{"formula": "Ga2SnTe", "space_group": "I-42d", "property": "lattice thermal conductivity", "of": {"temperature_K": 600}, "method": {"name": "the phonons' Boltzmann equation with three-phonon, four-phonon and isotope scattering, and wave-like tunnelling between branches, on forces from r²SCAN+rVV10", "program": "The DFT code, phono3py 4.13 and FourPhonon 1.3, with our own scripts for the force constants", "known_error": "In our test of r²SCAN near 300 K on 44 crystals that are bonded in three dimensions, it lay typically 13% above single crystals' measured values and 50% above polycrystals', and one in ten was off by a factor of 2."}, "notes": ["The crystal is taken as perfectly ordered, and any mixing of its elements on one kind of site, as in a solid solution, would usually lower the conductivity, and greatly if their masses differ widely.", "The conductivity is a mean over directions, for the perfect lattice as it is at 0 K, whether or not that survives to this temperature.", "The force constants were fitted to the forces in 140 randomly displaced supercells, with Born charges found by perturbation theory with r²SCAN.", "The strongest bonds set the cubic forces' share, which says little of a loosely held atom.", "The carriers' medians are weighted by the heat that each mode carries, and that of the free path needn't be the product of the other two. These medians follow whichever modes still carry the heat, so more scattering can raise them.", "Branches are counted from the lowest at each wavevector.", "The phonons' mesh has 1,210 wavevectors, and a listed mode's share of the heat is that of all its equivalent wavevectors together. The modes nearest Γ also stand for the longer waves that the mesh misses, so their shares, and those of the lowest frequencies, depend on the mesh. The four-phonon rates are sampled at random, so the lifetime and share of a mode that is scattered mostly that way can be far off.", "Tunnelling between branches is in the conductivity, and is left out of the shares of the heat and of the medians.", "The grains' walls are taken to scatter every phonon. The values by axis within one grain have the bulk crystal's tunnelling.", "Wavevectors q are in the reciprocal axes of the conventional cell.", "The values leave out spin–orbit coupling.", "The remaining notes are on the crystal's structure and ground state.", "The ground state's two gaps alone don't show whether spin–orbit coupling has inverted the bands.", "With spin–orbit coupling a gap in r²SCAN+rVV10 is usually too narrow, unless the bands are inverted, so it needn't be nearer the real one than the gap without."], "caution": "Some of these results are doubtful; see the notes after them.", "values": {"conductivity_W_per_m_K": 4.2, "conductivity_by_axis_W_per_m_K": {"a": 4.3, "b": 4.3, "c": 3.8}, "isotopically_pure_conductivity_W_per_m_K": 4.2, "conductivity_in_100_nm_grains_W_per_m_K": 2.3, "conductivity_by_axis_within_one_100_nm_grain_W_per_m_K": {"a": 2.4, "b": 2.4, "c": 2.0}, "frequency_below_which_heat_is_carried_in_100_nm_grains_cm-1": {"50%": 49, "90%": 91}, "percent_of_heat_by_the_lowest_three_branches_in_100_nm_grains": 51, "lattice_thermal_diffusivity_mm2_per_s": 3.0, "isochoric_heat_capacity_MJ_per_m3_K": 1.39, "heat_carriers": {"median_free_path_nm": 83, "median_speed_km_per_s": 2.1, "median_lifetime_ps": 43, "percent_of_heat_capacity_that_carries_half_the_heat": 0.64}, "frequency_below_which_heat_is_carried_cm-1": {"50%": 28, "90%": 80}, "percent_of_heat_by_frequency_cm-1": {"0 to 20": 34, "20 to 30": 17, "30 to 40": 12, "40 to 50": 8, "50 to 60": 7, "60 to 70": 8, "70 to 80": 3, "80 to 90": 4, "90 to 100": 2, "over 100": 4}, "percent_of_heat_by_branch": {"1": 28, "2": 23, "3": 21, "4": 3, "5": 3, "6": 5, "7 to 24": 18}, "modes_that_carry_the_most_heat": [{"branch": 3, "at": "q = (1/11, 0, 0)", "equivalent_wavevectors": 4, "frequency_cm-1": 18, "speed_km_per_s": 3.6, "lifetime_ps": 170, "percent_of_heat": 5.8}, {"branch": 2, "at": "q = (1/11, 0, 0)", "equivalent_wavevectors": 4, "frequency_cm-1": 12, "speed_km_per_s": 2.4, "lifetime_ps": 330, "percent_of_heat": 4.8}, {"branch": 1, "at": "q = (1/11, 0, 0)", "equivalent_wavevectors": 4, "frequency_cm-1": 12, "speed_km_per_s": 2.4, "lifetime_ps": 260, "percent_of_heat": 3.6}, {"branch": 1, "at": "q = (1/11, 0, 1/5)", "equivalent_wavevectors": 8, "frequency_cm-1": 13, "speed_km_per_s": 1.7, "lifetime_ps": 240, "percent_of_heat": 3.5}, {"branch": 3, "at": "q = (0, 0, 1/5)", "equivalent_wavevectors": 2, "frequency_cm-1": 19, "speed_km_per_s": 3.6, "lifetime_ps": 170, "percent_of_heat": 3.2}, {"branch": 2, "at": "q = (1/11, 0, 1/5)", "equivalent_wavevectors": 8, "frequency_cm-1": 18, "speed_km_per_s": 2.4, "lifetime_ps": 110, "percent_of_heat": 2.9}, {"branch": 3, "at": "q = (1/11, 0, 1/5)", "equivalent_wavevectors": 8, "frequency_cm-1": 28, "speed_km_per_s": 3.8, "lifetime_ps": 43, "percent_of_heat": 2.9}, {"branch": 2, "at": "q = (1/11, 1/11, 1/5)", "equivalent_wavevectors": 8, "frequency_cm-1": 17, "speed_km_per_s": 1.8, "lifetime_ps": 170, "percent_of_heat": 2.2}], "heat_capacity_weighted_anharmonic_linewidth_percent_of_frequency": 3.0, "that_linewidth_without_four_phonon_scattering_percent": 1.9, "cubic_forces_at_classical_thermal_displacements_percent_of_harmonic": 27, "four_phonon_percent_of_heat_carrying_phonons_scattering": 23, "tunnelling_percent_of_conductivity": 4}, "structure": {"cell": {"a": 6.16, "c": 12.425}, "sites": [["Ga", "8d", 0.2319, 0.25, 0.125], ["Sn", "4a", 0, 0, 0], ["Te", "4b", 0, 0, 0.5]], "relaxed_in": "r²SCAN+rVV10", "starting_structure": "a calculated one from the Alexandria database"}, "ground_state": {"method": "r²SCAN+rVV10", "program": "dft", "energy_above_hull_meV_per_atom": 41, "magnetic_order": "none"}, "notes_on_the_results": {"notes": ["The conductivity would be 31% higher without four-phonon scattering, and unchanged in the relaxation-time approximation.", "Our own correction for the longest sound waves, which phono3py's mesh samples poorly, gives 14% of the conductivity.", "Tunnelling isn't calculated again for the mean values without four-phonon scattering, with one isotope of each element and in grains, but is held at 0.17 W/(m K).", "By the fitted force constants, the lowest optical mode at Γ is 48 cm⁻¹, moving the atoms mostly perpendicular to c, with 44% of its kinetic energy on Ga, 28% on Te and 27% on Sn; and the lowest mode of the waves that double the cell, at q = (1/2, 1/2, 0), is 37 cm⁻¹, moving the atoms mostly perpendicular to c, with 39% of its kinetic energy on Ga, 33% on Te and 28% on Sn. Under 40 cm⁻¹ the fit can be off by tens of cm⁻¹, and can hide a weak instability.", "A separate calculation of its harmonic spectrum, by frozen waves, found no imaginary mode at its own wavevectors.", "The remaining notes are on the crystal's structure and ground state.", "In r²SCAN+rVV10, a gap as narrow as this crystal's is often half the real one, or less."]}, "run_times": {"this_property": ["Drawing of randomly displaced supercells: 1 s on 4 vCPUs (Intel Xeon).", "r²SCAN+rVV10 single point, 39 runs: from 12 s (32 atoms, 16 k-points) to 2.2 min (40 atoms, 60 k-points) on 16 vCPUs, summing to 18 min.", "r²SCAN+rVV10 single point, 11 runs: from 3 s (40 atoms, 16 k-points) to 5 s (40 atoms, 60 k-points) on one H100 GPU, summing to 40 s.", "r²SCAN+rVV10 single point, 94 runs: from 31 s (24 atoms, 32 k-points) to 8.2 min (40 atoms, 24 k-points) on 4 vCPUs, summing to 2.5 h.", "r²SCAN DFPT permittivity and Born charges with their ground state (8 atoms, 144 k-points, further k-points of its own for the field's response): 2.6 min on 4 vCPUs (AMD EPYC 9R45).", "phono3py and FourPhonon, phonon Boltzmann transport with three-phonon scattering and randomly sampled four-phonon processes, after a fit of force constants to given forces (8 atoms, 1,210 three-phonon q-points): 2.7 min on 16 vCPUs (Intel Xeon).", "Together these used 16 vCPU-hours and 40 s of an H100."]}}